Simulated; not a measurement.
{"material": "P6₃/mmc La(0001) on I4/mmm WSi₂(001)", "family": "joints between two conductors", "design": {"substrate": "WSi2", "film": "La", "fit": 1}, "method": "One abrupt interface between two stoichiometric slabs in vacuum, at 0 K, with the film strained to the substrate. Indices are on the axes of each space group's standard setting. Each crystal was relaxed beforehand in r²SCAN+rVV10 in VASP. The learned potential PET-MAD ranked its faces and endings, and with D3 chose the arrangement, and but for magnetic metals and some other magnets set the film's thinning and inner displacements and each slab's far face, which DFT holds as they are. r²SCAN+rVV10 in our DFT code (PAW, 480 eV, dipole correction) relaxed up to 6 Å on each side of the interface, and the same atoms of each slab alone, for up to three pairs of endings. The values are those of the pair with the highest work of separation less the cost of its two cuts, which is the potential's less what the bare slabs gain in DFT.", "check_against_measurements": {"summary": "The works were compared with published values for 30 pairs. The 6 pairs of solid elements, whose values rest on estimated surface energies, were 0.27 J/m² off (root mean square), but the 24 of a metal on a carbide, nitride or boride, mostly measured as liquid drops and then raised by 28% (the median by which the solid metals' calculated surface energies exceed their liquids' measured surface tensions), were 1.3 J/m² too high on average, and their differences hardly beat predicting none (1.15 against 1.26 J/m²). The work functions of 41 faces, nearly all of elements, were 0.31 eV off, and 0.11 eV too low on average. Works between other compounds, and the distance, are unchecked. About a fifth of the library was added after this comparison: most of its magnets, ordered alloys and semimetals, every crystal of over 24 atoms, and those with Pr, Nd or a noble gas.", "properties": {"work of separation": {"bar": "missed, with an error in a change of 1.18 J/m², against a bar of 0.45 and 1.44 for predicting no change", "least_change_taken_as_resolved": "1.45 J/m²"}, "contact potential": {"bar": "missed, with an error in a change of 0.41 eV, against a bar of 0.30 and 0.82 for predicting no change", "least_change_taken_as_resolved": "0.45 eV"}}}, "warnings": ["Nothing tests how far the two crystals would react in time, or whether this interface could be grown. Other faces, endings or oxygen contents can give very different values."], "caution": "Some of these results are doubtful; see the notes after them.", "substrate": {"formula": "WSi2", "space_group": "I4/mmm", "lattice_lengths_A": [3.204, 3.204, 7.795], "face": "(001)", "cells_in_the_ending": 1, "outer_planes_before_relaxing": "Si, W at 1.3 Å, Si at 2.6 Å", "on_the_relaxed_bare_face": "each element's outermost atom lies at a depth of 0.0 Å for Si and 1.2 Å for W", "bare_work_function_eV": 4.62}, "film": {"formula": "La", "space_group": "P6_3/mmc", "lattice_lengths_A": [3.75, 3.75, 11.956], "face": "(0001)", "cells_in_the_ending": 1, "outer_planes_before_relaxing": "La, La at 3.0 Å", "note": "The lattice lengths are the unstrained crystal's, and the bare levels the strained film's.", "bare_work_function_eV": 3.39}, "fit": "5 cells of La(0001) on 6 of WSi₂(001), with [1-100] along [100], in 61.6 Å² and 74 atoms; the film is strained by +2.5% and −1.4% in the plane and −0.7% along its normal", "values": {"work_of_separation_J_per_m2": 3.47, "shortest_distance_across_A": 2.91, "contact_potential_eV": -1.23}, "standard_errors": {}, "definitions": {"work_of_separation_J_per_m2": "The energy to part the interface into two relaxed slabs, with the film still strained.", "shortest_distance_across_A": "The shortest distance between an atom of the substrate and one of the film.", "contact_potential_eV": "The film's work function less the substrate's, on the bare faces that join."}, "search": ["the learned potential PET-MAD, with D3's dispersion, relaxed 32 placings, and has a work of separation of 3.26 J/m² for this one", "WSi₂ ends, before relaxing and in one cell of its face, in Si, W at 1.3 Å, Si at 2.6 Å", "La ends, before relaxing and in one cell of its face, in La, La at 3.0 Å"], "other_endings": [], "bonding": "shortest distance across 2.91 Å (La–Si, the film's atom first); contacts within 1.17 times their covalent radii and 0.7 Å of both atoms' shortest: La–Si 29.2 per nm² at 2.91–3.53 Å, La–W 3.2 per nm² at 3.48 Å", "structure": {"cell_A": [[-6.407, 0.0, 0.0], [-3.204, -9.611, 0.0], [0.0, 0.0, 34.56]], "symbols": "Si W Si Si W Si Si W Si Si W Si Si W Si Si W Si Si W Si Si W Si Si W Si Si W Si Si W Si Si W Si Si W Si Si W Si Si W Si Si W Si Si W Si Si W Si La La La La La La La La La La La La La La La La La La La La", "substrate_atoms": 54, "positions_from_the_learned_potential_A": [[-4.8, -4.81, 6.7], [-6.4, -6.41, 7.97], [-4.8, -4.81, 9.22], [-6.41, -6.41, 10.53], [-4.81, -4.81, 11.82], [-6.41, -6.4, 13.13], [-4.83, -4.81, 14.46], [-6.41, -6.41, 15.77], [-4.67, -4.8, 17.02], [-4.8, -1.6, 6.7], [-6.4, -3.2, 7.97], [-4.8, -1.6, 9.22], [-6.41, -3.2, 10.53], [-4.81, -1.6, 11.82], [-6.4, -3.21, 13.14], [-4.81, -1.62, 14.42], [-6.41, -3.2, 15.77], [-4.68, -1.53, 16.98], [-8.0, -4.81, 6.7], [-3.2, -6.41, 7.97], [-8.01, -4.81, 9.22], [-3.2, -6.41, 10.53], [-1.6, -4.81, 11.82], [-3.2, -6.4, 13.11], [-7.98, -4.81, 14.46], [-3.2, -6.42, 15.65], [-1.72, -4.81, 17.02], [-1.6, -1.6, 6.7], [-3.2, -3.2, 7.97], [-1.6, -1.6, 9.22], [-3.2, -3.2, 10.53], [-1.6, -1.6, 11.82], [-3.2, -3.21, 13.11], [-1.59, -1.62, 14.42], [-3.2, -3.19, 15.65], [-1.72, -1.53, 16.97], [-4.8, -8.01, 6.7], [-3.2, -0.0, 7.97], [-4.8, -8.01, 9.22], [-3.2, -0.0, 10.53], [-4.81, -8.01, 11.82], [-3.2, -0.0, 13.1], [-4.81, -8.0, 14.42], [-6.41, -9.57, 15.62], [-4.68, -8.08, 16.97], [-8.0, -8.01, 6.7], [-6.4, -0.0, 7.97], [-8.01, -8.01, 9.22], [-6.41, -0.0, 10.53], [-8.01, -8.01, 11.82], [-9.61, -9.61, 13.1], [-8.0, -8.0, 14.42], [-6.41, -0.04, 15.62], [-8.13, -8.09, 16.97], [-3.17, -4.73, 27.86], [-7.44, -4.73, 25.11], [-3.08, -4.83, 22.09], [-3.2, -3.04, 19.2], [-6.38, -6.65, 27.86], [-4.24, -6.66, 25.11], [-6.27, -6.76, 22.18], [-6.41, -4.8, 19.5], [-3.17, -0.88, 27.86], [-1.04, -0.89, 25.11], [-3.07, -0.99, 22.33], [-6.4, -8.99, 19.18], [-3.17, -8.57, 27.86], [-7.44, -8.58, 25.11], [-3.08, -8.68, 22.33], [-3.19, -6.58, 19.19], [-6.38, -2.81, 27.86], [-4.24, -2.81, 25.11], [-6.29, -2.89, 22.16], [-6.42, -0.63, 19.19]], "relaxed_positions_A": [[-4.8, -4.81, 6.7], [-6.4, -6.41, 7.97], [-4.8, -4.81, 9.22], [-6.41, -6.41, 10.53], [-4.81, -4.81, 11.82], [-6.41, -6.4, 13.15], [-4.83, -4.81, 14.47], [-6.41, -6.41, 15.81], [-4.66, -4.81, 17.05], [-4.8, -1.6, 6.7], [-6.4, -3.2, 7.97], [-4.8, -1.6, 9.22], [-6.41, -3.2, 10.53], [-4.81, -1.6, 11.82], [-6.41, -3.21, 13.15], [-4.81, -1.61, 14.44], [-6.41, -3.2, 15.81], [-4.69, -1.54, 17.0], [-8.0, -4.81, 6.7], [-3.2, -6.41, 7.97], [-8.01, -4.81, 9.22], [-3.2, -6.41, 10.53], [-1.6, -4.81, 11.82], [-3.2, -6.39, 13.13], [-7.98, -4.8, 14.47], [-3.2, -6.42, 15.67], [-1.75, -4.8, 17.05], [-1.6, -1.6, 6.7], [-3.2, -3.2, 7.97], [-1.6, -1.6, 9.22], [-3.2, -3.2, 10.53], [-1.6, -1.6, 11.82], [-3.2, -3.22, 13.13], [-1.6, -1.61, 14.43], [-3.2, -3.18, 15.67], [-1.72, -1.54, 17.0], [-4.8, -8.01, 6.7], [-3.2, -0.0, 7.97], [-4.8, -8.01, 9.22], [-3.2, -0.0, 10.53], [-4.81, -8.01, 11.82], [-3.2, -0.0, 13.12], [-4.81, -8.0, 14.43], [-6.41, -9.57, 15.66], [-4.68, -8.06, 17.0], [-8.0, -8.01, 6.7], [-6.4, -0.0, 7.97], [-8.01, -8.01, 9.22], [-6.41, -0.0, 10.53], [-8.01, -8.01, 11.82], [-9.61, -9.61, 13.12], [-8.01, -8.0, 14.44], [-6.41, -0.04, 15.66], [-8.13, -8.08, 17.0], [-3.18, -4.75, 28.21], [-7.45, -4.76, 25.45], [-3.1, -4.84, 22.46], [-3.19, -2.98, 19.14], [-6.38, -6.68, 28.21], [-4.24, -6.68, 25.45], [-6.19, -6.96, 22.32], [-6.41, -4.81, 19.46], [-3.18, -0.91, 28.21], [-1.04, -0.91, 25.45], [-3.08, -1.14, 22.38], [-6.4, -8.85, 19.22], [-3.18, -8.6, 28.21], [-7.45, -8.6, 25.45], [-3.04, -8.54, 22.4], [-3.16, -6.63, 19.15], [-6.38, -2.83, 28.21], [-4.24, -2.84, 25.45], [-6.22, -2.75, 22.36], [-6.41, -0.76, 19.22]], "largest_force_eV_per_A": 0.054}, "notes_on_the_results": {"warnings": ["The joined cell has rearranged, moving an atom of La in La by 3.1 Å, and another search could end elsewhere.", "Alone, the slab of La has rearranged, moving an atom of La by 1.8 Å, much as in the joined cell. Its bare levels are that slab's, and the work is measured against it."]}, "run_times": ["structure search with the learned potential PET-MAD and D3 (74 atoms): 149 s on 16 vCPUs (Intel Xeon).", "r²SCAN+rVV10 relaxation of a slab in our DFT code (74 atoms): 1,843 s on 16 vCPUs (Intel Xeon).", "r²SCAN+rVV10 single point of a slab in our DFT code, 2 runs (20 to 74 atoms): 138 to 371 s each on 16 vCPUs (AMD EPYC, Intel Xeon).", "r²SCAN+rVV10 relaxation of a slab in our DFT code (54 atoms): 106 s on 16 vCPUs (Intel Xeon).", "r²SCAN+rVV10 single point of a slab in our DFT code (54 atoms): 39 s on 16 vCPUs (AMD EPYC).", "r²SCAN+rVV10 relaxation of a slab in our DFT code (20 atoms): 150 s on 16 vCPUs (Intel Xeon)."]}